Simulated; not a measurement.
{"material": "amorphous Ge₀.₉Ca₀.₁O₁.₉ on Si₃Ge", "family": "amorphous insulators on silicon, germanium and other cubic channels", "design": {"channel": "Si3Ge", "host": "Ge", "guest": "Ca", "share": 0.1, "nitrogen": 0}, "what": "one cell of amorphous Ge₀.₉Ca₀.₁O₁.₉", "formula": "Ca4Ge36O76", "method": "Quenched from the melt with the learned potential PET-MAD, which also gave the vibrations, and relaxed with its cell in r²SCAN (our DFT code). The gap with vibrations is from one snapshot, so its difference from the gap at rest is noisy. A gap is at Γ. It passes over one filled level for every 20 anions, and up to as many empty ones that are spread over fewer than ten atoms. The optical permittivity is from r²SCAN in VASP.", "check_against_measurements": {"summary": "This method failed its check, against internal photoemission from one group on 12 channels and photoemission from seven groups on silicon. Between channels, a change in the insulator's conduction edge over the channel's valence edge was 0.68 eV off (root mean square), where 0.5 was allowed and predicting no change gives 0.70. A change of insulator was 0.69 eV off for electrons, against 0.64, and 0.87 for holes, against 0.92. Without silica, both were about twice as far off as predicting no change. Against internal photoemission, the conduction edges of insulators other than silica lay 0.5 eV too low on silicon, on average, and 0.5 eV too high on germanium. Barriers for holes were 0.7 eV too high on average, and Al₂O₃'s and HfO₂'s on silicon 0.9 to 2.3 eV too high. Nine of the alloy channels weren't compared, SiGe among them. The channel's gap, which the barrier for electrons subtracts, is unchecked, as are the density, the permittivity and the bonds.", "properties": {}}, "caveats": ["By our own rule, a cell is partly crystallised if its cations' strongest Bragg peak is over half a perfect crystal's. Glassy ones have 0.15 to 0.4 of it, and some lie between.", "The hybrid's gaps of these glasses can miss those of real films by about 2 eV either way. Silica's is 9.9 eV against a measured 8.9 (Afanas'ev and Stesmans, 2000)."], "quench_ps": 14.4, "partly_crystallised": false, "density_g_cm3": 3.585, "optical_permittivity_zz": 2.641, "gap_ev": {"r2scan": 3.284, "hse06": 4.442, "dielectric_dependent_pbe0": 6.53, "dielectric_dependent_pbe0_with_vibrations": 6.232}, "cations": {"Ca": {"anions_around": 5.5, "median_bond_angstrom": 2.376}, "Ge": {"anions_around": 4.056, "median_bond_angstrom": 1.752}}, "largest_force_left_ev_angstrom": 0.038, "structure_from_learned_potential": {"lattice_angstrom": [[12.3, 0.0, 0.0], [0.0, 12.3, 0.0], [0.0, 0.0, 12.3]], "sites_fractional": [["O", 0.0504, 0.0472, 0.9189], ["O", 0.246, 0.2832, 0.0784], ["O", 0.9468, 0.1984, 0.5425], ["O", 0.5592, 0.2273, 0.4374], ["Ge", 0.595, 0.4505, 0.8876], ["Ge", 0.3232, 0.3856, 0.4138], ["Ge", 0.3877, 0.9587, 0.4847], ["Ge", 0.909, 0.3311, 0.5041], ["O", 0.5568, 0.9729, 0.1867], ["O", 0.7088, 0.1084, 0.509], ["O", 0.5604, 0.8671, 0.358], ["Ge", 0.6323, 0.7559, 0.0096], ["O", 0.8065, 0.538, 0.3168], ["O", 0.4231, 0.1532, 0.1724], ["Ge", 0.0293, 0.6074, 0.7758], ["Ge", 0.3417, 0.2733, 0.1804], ["Ge", 0.0834, 0.7556, 0.9629], ["O", 0.299, 0.2871, 0.3138], ["O", 0.7491, 0.1799, 0.2843], ["Ge", 0.8081, 0.0624, 0.8057], ["O", 0.9512, 0.6851, 0.4197], ["Ge", 0.6072, 0.1984, 0.8062], ["O", 0.2785, 0.0331, 0.9143], ["Ge", 0.569, 0.139, 0.551], ["O", 0.0132, 0.633, 0.6389], ["O", 0.5647, 0.2114, 0.6725], ["Ge", 0.4757, 0.5766, 0.3474], ["O", 0.554, 0.0814, 0.8753], ["O", 0.3364, 0.3125, 0.5333], ["O", 0.7409, 0.7639, 0.3357], ["O", 0.7224, 0.4926, 0.8391], ["O", 0.3196, 0.957, 0.1444], ["O", 0.2998, 0.4876, 0.6834], ["Ge", 0.4258, 0.0189, 0.2199], ["O", 0.1475, 0.1288, 0.7322], ["O", 0.4957, 0.8631, 0.7748], ["O", 0.725, 0.7106, 0.7492], ["O", 0.9615, 0.8276, 0.9454], ["O", 0.7486, 0.191, 0.8106], ["Ge", 0.6475, 0.8488, 0.2467], ["Ge", 0.0403, 0.6649, 0.1994], ["Ge", 0.2807, 0.3452, 0.6606], ["O", 0.1588, 0.9101, 0.748], ["Ge", 0.9003, 0.8962, 0.2304], ["O", 0.7682, 0.6282, 0.5288], ["O", 0.7065, 0.9727, 0.7521], ["O", 0.1234, 0.689, 0.8443], ["O", 0.5013, 0.5041, 0.7975], ["Ge", 0.7008, 0.2201, 0.4106], ["O", 0.9359, 0.7597, 0.1954], ["Ge", 0.161, 0.029, 0.8305], ["Ge", 0.5529, 0.4406, 0.1514], ["Ge", 0.2917, 0.9261, 0.011], ["O", 0.9102, 0.0483, 0.7121], ["O", 0.645, 0.8203, 0.5687], ["O", 0.8328, 0.0172, 0.9399], ["O", 0.9127, 0.6209, 0.853], ["O", 0.9611, 0.9792, 0.1274], ["Ge", 0.7503, 0.2816, 0.1769], ["Ca", 0.8723, 0.0038, 0.5122], ["O", 0.0652, 0.4715, 0.8], ["Ge", 0.913, 0.45, 0.2814], ["O", 0.5617, 0.3084, 0.8831], ["Ge", 0.1485, 0.9347, 0.6055], ["O", 0.8759, 0.8165, 0.5947], ["O", 0.6346, 0.8936, 0.9608], ["O", 0.3311, 0.272, 0.7653], ["O", 0.3788, 0.0124, 0.354], ["Ge", 0.5486, 0.7811, 0.4705], ["O", 0.1441, 0.6887, 0.292], ["O", 0.2672, 0.9849, 0.5507], ["O", 0.2263, 0.4912, 0.4125], ["Ge", 0.5926, 0.947, 0.8337], ["Ge", 0.8106, 0.6564, 0.3934], ["O", 0.7715, 0.3305, 0.464], ["O", 0.1651, 0.8627, 0.0063], ["Ca", 0.3646, 0.2862, 0.9341], ["O", 0.9766, 0.3842, 0.3902], ["O", 0.7264, 0.2176, 0.0588], ["O", 0.1401, 0.3338, 0.6264], ["O", 0.9222, 0.9398, 0.3575], ["Ge", 0.7731, 0.6251, 0.8532], ["Ge", 0.7522, 0.7402, 0.6142], ["Ge", 0.0284, 0.3727, 0.7044], ["Ca", 0.6841, 0.0478, 0.0724], ["Ge", 0.3591, 0.5282, 0.8057], ["Ge", 0.2438, 0.585, 0.3027], ["O", 0.05, 0.0304, 0.5707], ["O", 0.009, 0.5252, 0.2077], ["O", 0.3899, 0.8332, 0.972], ["O", 0.6478, 0.3676, 0.2274], ["Ge", 0.9595, 0.9642, 0.9874], ["O", 0.4518, 0.4435, 0.3883], ["O", 0.487, 0.0276, 0.5625], ["Ge", 0.9904, 0.7379, 0.5457], ["O", 0.351, 0.6734, 0.7963], ["O", 0.8729, 0.3542, 0.1854], ["O", 0.559, 0.6428, 0.4427], ["O", 0.5362, 0.5626, 0.2201], ["O", 0.4188, 0.8222, 0.5115], ["Ca", 0.1765, 0.46, 0.0479], ["O", 0.1081, 0.8143, 0.5403], ["O", 0.0883, 0.6536, 0.0621], ["O", 0.3079, 0.4675, 0.9206], ["O", 0.9768, 0.2523, 0.7572], ["Ge", 0.4379, 0.7613, 0.8598], ["O", 0.4411, 0.3606, 0.1187], ["O", 0.2613, 0.5135, 0.1862], ["Ge", 0.016, 0.1432, 0.6661], ["O", 0.3614, 0.6596, 0.3387], ["O", 0.5421, 0.6875, 0.9237], ["O", 0.7528, 0.6888, 0.979], ["O", 0.9288, 0.4202, 0.613], ["O", 0.6021, 0.4834, 0.0246], ["O", 0.7612, 0.9174, 0.1873], ["O", 0.6034, 0.7571, 0.1459]]}, "structure_after_r2scan": {"lattice_angstrom": [[12.53, 0.161, -0.335], [0.161, 12.28, 0.223], [-0.335, 0.223, 12.027]], "sites_fractional": [["O", 0.0573, 0.0426, 0.9203], ["O", 0.2473, 0.2944, 0.0703], ["O", 0.938, 0.2017, 0.5423], ["O", 0.5503, 0.2302, 0.4277], ["Ge", 0.5985, 0.4535, 0.8903], ["Ge", 0.3273, 0.382, 0.4149], ["Ge", 0.3848, 0.9619, 0.4872], ["Ge", 0.8937, 0.3375, 0.5129], ["O", 0.5617, 0.9813, 0.1822], ["O", 0.6995, 0.1145, 0.5189], ["O", 0.5511, 0.8601, 0.3455], ["Ge", 0.6425, 0.7524, 0.0071], ["O", 0.7964, 0.5468, 0.3119], ["O", 0.4107, 0.149, 0.1578], ["Ge", 0.0286, 0.5998, 0.7833], ["Ge", 0.3405, 0.2746, 0.1795], ["Ge", 0.0869, 0.7534, 0.9635], ["O", 0.3073, 0.2821, 0.3159], ["O", 0.7624, 0.1872, 0.3069], ["Ge", 0.8041, 0.0646, 0.794], ["O", 0.9484, 0.6831, 0.4203], ["Ge", 0.6074, 0.2056, 0.8012], ["O", 0.2815, 0.0222, 0.9198], ["Ge", 0.5602, 0.1421, 0.5488], ["O", 0.007, 0.6342, 0.6444], ["O", 0.5525, 0.2203, 0.6667], ["Ge", 0.4718, 0.5758, 0.3505], ["O", 0.5656, 0.084, 0.8734], ["O", 0.3355, 0.3057, 0.5387], ["O", 0.7395, 0.7742, 0.3441], ["O", 0.7243, 0.4919, 0.8482], ["O", 0.3347, 0.9368, 0.1512], ["O", 0.3024, 0.4887, 0.6746], ["Ge", 0.4309, 0.0176, 0.2188], ["O", 0.1473, 0.1245, 0.7291], ["O", 0.4914, 0.8733, 0.7703], ["O", 0.74, 0.7138, 0.753], ["O", 0.9689, 0.8309, 0.9346], ["O", 0.7466, 0.1953, 0.7981], ["Ge", 0.6475, 0.8538, 0.2434], ["Ge", 0.031, 0.6628, 0.2011], ["Ge", 0.2794, 0.3462, 0.6619], ["O", 0.1648, 0.9062, 0.7491], ["Ge", 0.8985, 0.8944, 0.2292], ["O", 0.7724, 0.6281, 0.5325], ["O", 0.7022, 0.9774, 0.7407], ["O", 0.1252, 0.6783, 0.851], ["O", 0.5069, 0.5085, 0.7896], ["Ge", 0.6912, 0.2323, 0.418], ["O", 0.9256, 0.7573, 0.193], ["Ge", 0.1639, 0.0232, 0.8326], ["Ge", 0.55, 0.4392, 0.1591], ["Ge", 0.2998, 0.9093, 0.0153], ["O", 0.9071, 0.0475, 0.7077], ["O", 0.6435, 0.8194, 0.5677], ["O", 0.8354, 0.0205, 0.9334], ["O", 0.9191, 0.6031, 0.8653], ["O", 0.9627, 0.9735, 0.126], ["Ge", 0.7481, 0.28, 0.1859], ["Ca", 0.868, 0.013, 0.5007], ["O", 0.0741, 0.4638, 0.8081], ["Ge", 0.8996, 0.4559, 0.279], ["O", 0.5676, 0.3111, 0.8839], ["Ge", 0.1477, 0.9336, 0.6022], ["O", 0.8738, 0.8207, 0.5893], ["O", 0.644, 0.8905, 0.9537], ["O", 0.3289, 0.2698, 0.7729], ["O", 0.3876, 0.0236, 0.3545], ["Ge", 0.5457, 0.7803, 0.4677], ["O", 0.1388, 0.686, 0.293], ["O", 0.261, 0.9806, 0.5412], ["O", 0.2286, 0.4863, 0.41], ["Ge", 0.595, 0.9499, 0.8242], ["Ge", 0.8095, 0.6588, 0.3947], ["O", 0.7546, 0.3402, 0.4826], ["O", 0.1757, 0.848, 0.0144], ["Ca", 0.3762, 0.2889, 0.9411], ["O", 0.9568, 0.3848, 0.3958], ["O", 0.7186, 0.2162, 0.0682], ["O", 0.1399, 0.3395, 0.6265], ["O", 0.927, 0.9323, 0.3597], ["Ge", 0.7817, 0.6197, 0.8606], ["Ge", 0.7568, 0.7423, 0.6129], ["Ge", 0.0344, 0.3681, 0.7094], ["Ca", 0.6818, 0.0483, 0.0591], ["Ge", 0.3672, 0.5336, 0.7957], ["Ge", 0.2416, 0.5843, 0.2989], ["O", 0.0448, 0.0293, 0.5685], ["O", 0.9986, 0.5259, 0.2144], ["O", 0.3961, 0.8197, 0.9715], ["O", 0.6446, 0.3597, 0.2416], ["Ge", 0.9624, 0.9645, 0.9829], ["O", 0.4517, 0.4421, 0.3963], ["O", 0.4802, 0.0327, 0.5693], ["Ge", 0.9876, 0.7425, 0.5456], ["O", 0.3581, 0.6795, 0.7816], ["O", 0.8577, 0.3649, 0.1796], ["O", 0.5565, 0.6411, 0.4463], ["O", 0.5303, 0.5615, 0.223], ["O", 0.4216, 0.8248, 0.5116], ["Ca", 0.1861, 0.4698, 0.0274], ["O", 0.105, 0.8127, 0.5422], ["O", 0.0788, 0.6498, 0.065], ["O", 0.3253, 0.4744, 0.9164], ["O", 0.9837, 0.247, 0.7606], ["Ge", 0.4436, 0.7629, 0.8527], ["O", 0.4424, 0.3588, 0.1247], ["O", 0.2592, 0.5147, 0.1818], ["Ge", 0.0124, 0.1394, 0.6656], ["O", 0.3568, 0.6585, 0.3359], ["O", 0.5541, 0.6881, 0.9145], ["O", 0.7619, 0.6823, 0.9868], ["O", 0.9266, 0.4224, 0.6221], ["O", 0.6013, 0.4795, 0.0314], ["O", 0.7601, 0.9219, 0.1857], ["O", 0.6117, 0.7572, 0.1438]]}, "run_times": ["r²SCAN and HSE06 on the channel's crystal in our DFT code (8 atoms): 120 s on 16 vCPUs (Intel Xeon).", "melt, quench and vibrations of the glass with PET-MAD, 6 runs (116 atoms): 1,270 to 2,792 s each on 4 vCPUs (AMD EPYC, Intel Xeon).", "r²SCAN relaxation of the glass in our DFT code, 6 runs (116 atoms): 188 to 1,297 s each on 16 vCPUs (AMD EPYC, Intel Xeon).", "levels of the glass in our DFT code, once with HSE06 and twice with dielectric-dependent PBE0, 6 runs (116 atoms): 676 to 1,976 s each on 16 vCPUs (AMD EPYC, Intel Xeon).", "melt and quench of the insulator on the channel with PET-MAD, 10 runs (232 atoms): 1,147 to 1,964 s each on 16 vCPUs (AMD EPYC).", "r²SCAN relaxation of the stack in our DFT code, 10 runs (232 atoms): 251 to 409 s each on 16 vCPUs (AMD EPYC, Intel Xeon)."]}